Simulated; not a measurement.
{"formula": "KU3O9", "space_group": "Cmmm", "property": "refractive index and optical absorption", "method": {"name": "r²SCAN+U by independent particles, moved to HSE06's gap, without excitons, local fields, phonons or spin–orbit coupling", "program": "dft", "known_error": "We have no test on magnets, and in our tests on 54 other crystals with direct gaps over 1.2 eV, it missed the refractive index measured below the gap by 3% on average."}, "notes": ["In a magnet one shift for all transitions is crude, and those within an ion's own shell, which colour many such crystals, are missing. With uranium, spin–orbit coupling could lower the edge by anything from almost nothing to about 1.2 eV, and no value from this spectrum is corrected for that. If p, d or f levels of uranium form a band edge, spin–orbit coupling mixes them, which can brighten a weak or forbidden transition, though not one that parity forbids, and can shrink the spread between polarisations. r²SCAN+U misplaces the f levels of uranium, so the transitions from or to them are unreliable.", "Spin–orbit coupling, which is left out, splits a partly filled f shell, and may change the gap and this spectrum markedly.", "The onsets share the error of HSE06's gap. We have no test on such magnets, and in our tests on four magnetic dioxides of actinides HSE06 missed the measured gap by 0.3 eV on average.", "The remaining notes are on the crystal's structure and ground state.", "The ground state's moments on uranium are the spins alone, without the orbital moments that spin–orbit coupling brings. The real moments on uranium, and their order, may be quite different, or they may vanish.", "In our tests on UO₂, CeO₂ and CeF₃, the gap in r²SCAN+U was about 1 to 3 eV too narrow (against the measured gaps in Chen and Kaltsoyannis, J. Phys. Chem. C 126, 11426, 2022; Lukens et al., Chemical Science, 2023; and Itoh et al., Journal of Luminescence, 2009).", "With spin–orbit coupling a gap in r²SCAN+U is usually too narrow, so it needn't be nearer the real one than the gap without.", "r²SCAN+U can choose the wrong magnetic order, or give one to a crystal that really has none.", "With a U, an order of the f orbitals can distort a crystal far more than it really does."], "values": {"refractive_index_at_long_wavelengths": 2.04, "electronic_permittivity": 4.18, "refractive_index_at_589_nm": 2.12, "refractive_index_at_589_nm_by_polarisation": {"along a": 2.09, "along b": 2.1, "along c": 2.16}, "birefringence_at_long_wavelengths": 0.059, "birefringence_at_589_nm": 0.068, "abbe_number": 18, "onset_of_direct_absorption_at_1_per_μm_eV": 4.01, "onset_above_band_gap_eV": 1.2, "onset_of_direct_absorption_at_10_per_μm_eV": 4.15, "direct_absorption_at_589_nm_per_μm": 0, "efficiency_of_an_ideal_solar_cell_0.5_μm_thick_by_direct_absorption_percent": 1.1}, "structure": {"cell": {"a": 8.128, "b": 13.878, "c": 4.17}, "sites": [["K", "2a", 0, 0, 0], ["U", "2b", 0.5, 0, 0], ["U", "4e", 0.25, 0.25, 0], ["O", "2c", 0.5, 0, 0.5], ["O", "4f", 0.25, 0.25, 0.5], ["O", "4i", 0, 0.2097, 0], ["O", "8p", 0.1974, 0.3933, 0]], "relaxed_in": "r²SCAN+U (U = 1 eV on uranium)", "starting_structure": "a calculated one, made by putting other elements into a structure from the Materials Project or the Crystallography Open Database and relaxing it with the learned potential PET-OMat"}, "ground_state": {"method": "r²SCAN+U", "program": "dft", "energy_above_hull_meV_per_atom": 32, "magnetic_order": "antiferromagnetic"}, "notes_on_the_results": {"notes": ["Every transition is moved up by 1.34 eV, which makes the least direct gap 2.81 eV, as in HSE06. That is also its band gap, to within 0.02 eV.", "The transition across r²SCAN+U's least direct gap is forbidden or nearly so: its Kane energy 2|p|²/m is under 0.01 eV. The first transition at that point whose mean Kane energy is 1 eV or more lies 1.32 eV higher.", "Direct absorption that is under 1 per μm, but can still matter in a thick piece, begins at the least direct gap of 2.81 eV.", "Some polarisation reaches 1 per μm at 2.82 eV, and each has done so by 4.04 eV. But they don't all reach it at once until 4.19 eV. By axis, it is first reached at 4.03 eV along a, 2.82 eV along b and 3.98 eV along c.", "Up to 10 eV, the mean ε₂, smoothed by 0.1 eV, has peaks of 4.4 at 4.8 eV and 5.4 at 7.1 eV.", "Sunlight (AM1.5G) offers 3.1 mA/cm² above the band gap of 2.80 eV, of which a film 500 nm thick on a mirror, with no reflection at its front, absorbs 0.5. With only the radiative loss of a perfect absorber with that gap, a film's efficiency would be 1.1%.", "The remaining notes are on the crystal's structure and ground state.", "The crystal's relaxation began in space group P6mm with 13 atoms in the primitive cell, and didn't keep that symmetry."]}, "run_times": {"this_property": ["HSE06 single point with band energies (26 atoms, 3×3×3 k-mesh, bands at 5 k-points, spin-polarised): 9.8 min on 16 vCPUs (Intel Xeon).", "HSE06 single point with band energies (26 atoms, 3×3×3 k-mesh, bands at 5 k-points, spin-polarised): 5.8 min on 32 vCPUs (Intel Xeon).", "PBEsol+U single point, 2 runs (26 atoms, 8 k-points, spin-polarised): 33 to 41 s each on 4 vCPUs (Intel Xeon).", "PBEsol+U search for the lowest filling of the orbitals (26 atoms, 8 k-points, spin-polarised, light settings): 6.5 min on 4 vCPUs (Intel Xeon).", "r²SCAN+U single point with independent-particle optics, 2 runs (26 atoms, 90 k-points, spin-polarised): 51 s (1 k-point for the optics, 108 empty bands) and 40 min (165 empty bands, k·p interpolation between the k-points) on 16 vCPUs (Intel Xeon).", "Together these used 17 vCPU-hours."]}}